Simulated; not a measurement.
{"material": "amorphous Al₆₂Y₁₅Zr₁₃La₁₀ oxide", "family": "amorphous high-κ oxides", "design": {"base": "Al", "second": "La", "second_percent": 10, "third": "Y", "third_percent": 15, "fourth": "Zr", "fourth_percent": 13, "nitrogen": 0}, "nominal_atomic_percent": {"Al": 24.17, "La": 3.9, "O": 61.01, "Y": 5.85, "Zr": 5.07}, "method": "One cell of this glass, which learned potentials quenched from the melt and DFT then relaxed. One cell's values scatter about the glass's. Springs kept the hot anions from pairing. So fast a quench leaves more disorder than a real glass has, and the composition may really crystallise or unmix. VASP then calculated the cells in r²SCAN+rVV10 at one k-point, without spin. A cell counts as relaxed if no force is over 0.15 eV/Å. A learned potential proposes how the ions follow a strain or a field, and directions in which it slides are pinned. That can leave one cell's modulus a fifth too high. The moduli are Voigt's averages, an upper bound. Neighbours are counted within 1.32 times the cation's usual distance to its three nearest anions, and their means are over the cations. The mean bond length averages each kind of bond's median. The formation energy is from the elements' crystals and molecules, whose runs had their own cutoff and k-meshes, with no correction. The electrons' responses are plain r²SCAN's. The spectrum is of independent electrons on a finer mesh, with the empty bands raised by HSE06's shift. Tauc's line is fitted where α is 30,000 to 200,000 per cm, and no gap is given where it ends well below the cells' lowest transitions. The index is at 633 nm, from ε∞ in a finite field, with that spectrum's dispersion.", "check_against_measurements": {"summary": "Against measurements on dense films and bulk glasses of oxides and oxynitrides, this method's mean error, and its root-mean-square error in a change, were: density 1% low and 5% (45 cases); Young's modulus 18% low and 21% (29 cases); index 1% high and 3% (34 cases); dielectric constant κ 3% low and 37% (76 cases); Tauc gap 13% low and 23% (31 cases, and 1 with no value). Over amorphous materials of all sorts, they were 1% high and 2% for 50 bond lengths, and 1% high and 13% for 53 coordination numbers. No formation energy or thermal conductivity was compared.", "properties": {"density": {"bar": "met", "least_change_taken_as_resolved": "12%"}, "Young's modulus": {"bar": "missed, with an error in a change of 21% (23% among films), against a bar of 11% and 64% for predicting no change", "least_change_taken_as_resolved": "26%"}, "refractive index": {"bar": "missed, with an error in a change of 4.1% among films, against a bar of 3.5% and 19% for predicting no change", "least_change_taken_as_resolved": "7%"}, "dielectric constant κ": {"bar": "missed, with an error in a change of 37% (45% among films), against a bar of 15% and 90% for predicting no change", "least_change_taken_as_resolved": "57%"}, "Tauc gap": {"bar": "missed, with an error in a change of 23%, against a bar of 9% and 39% for predicting no change", "least_change_taken_as_resolved": "26%"}, "mean bond length": {"bar": "missed, with an error in a change of 2.7% among films, against a bar of 2% and 22% for predicting no change", "least_change_taken_as_resolved": "4%"}, "mean coordination number": {"bar": "missed, with an error in a change of 13% (15% among films), against a bar of 10% and 69% for predicting no change", "least_change_taken_as_resolved": "17%"}}}, "atoms_in_the_cell": {"Al": 24, "La": 4, "O": 61, "Y": 6, "Zr": 5}, "density_g_per_cm3": 4.107, "youngs_modulus_gpa": 93.701, "mean_coordination": 5.077, "mean_bond_length_angstrom": 2.048, "formation_energy_ev_per_atom": -3.439, "static_dielectric_constant": 12.609, "refractive_index": 1.818, "tauc_gap_ev": 5.793, "bulk_modulus_gpa": 88.55, "shear_modulus_gpa": 35.395, "electronic_dielectric_constant": 3.236, "hse06_gap_between_levels_at_gamma_ev": 5.123, "failures": [], "structure_from_the_learned_potential": {"cubic_cell_side_angstrom": 10.865, "positions_angstrom": {"Al": [[9.066, 7.801, 1.229], [9.929, 2.228, 2.297], [7.387, 3.053, 3.979], [3.542, 3.551, 10.754], [7.398, 7.086, 9.409], [8.899, 5.113, 5.407], [10.85, 10.285, 2.504], [3.658, 4.747, 4.554], [8.182, 2.582, 7.107], [3.139, 1.911, 8.041], [5.434, 3.34, 8.193], [4.828, 6.378, 0.101], [7.822, 1.351, 0.175], [3.003, 4.888, 7.585], [7.416, 9.919, 2.807], [10.733, 5.392, 2.705], [7.178, 10.558, 7.851], [2.919, 6.755, 2.343], [9.034, 9.85, 9.56], [0.72, 9.134, 0.07], [3.116, 10.596, 10.318], [9.288, 4.572, 8.565], [5.537, 9.466, 5.173], [5.162, 8.836, 8.36]], "La": [[0.163, 1.971, 9.791], [0.784, 3.321, 5.961], [6.252, 6.334, 3.188], [9.389, 7.829, 6.579]], "O": [[0.394, 1.109, 1.934], [10.419, 4.334, 9.892], [5.804, 9.801, 6.917], [1.797, 3.235, 0.232], [8.312, 0.622, 9.536], [3.934, 10.224, 4.862], [3.529, 5.294, 10.584], [1.371, 5.991, 1.908], [7.142, 10.063, 4.574], [4.767, 4.94, 7.811], [5.448, 7.724, 5.004], [6.254, 5.739, 0.846], [8.697, 1.953, 3.502], [8.651, 9.525, 7.902], [6.3, 9.908, 9.281], [3.936, 3.091, 1.509], [4.313, 2.749, 9.438], [7.159, 7.281, 7.696], [4.709, 2.151, 7.093], [6.653, 2.609, 0.428], [5.342, 4.881, 5.117], [3.273, 1.022, 2.871], [3.593, 9.313, 9.19], [9.517, 6.12, 1.561], [2.325, 1.286, 6.486], [8.186, 5.56, 9.587], [0.143, 3.608, 2.568], [2.09, 9.941, 0.775], [1.174, 7.743, 10.04], [10.667, 10.256, 9.97], [7.594, 4.403, 2.916], [8.157, 3.496, 5.555], [7.786, 0.944, 6.694], [7.248, 0.078, 1.274], [1.056, 8.63, 7.034], [9.639, 5.388, 7.034], [2.715, 8.049, 3.431], [9.182, 10.385, 3.033], [2.717, 3.232, 4.167], [4.468, 0.024, 0.473], [10.017, 9.614, 5.411], [9.755, 2.892, 7.84], [10.306, 5.409, 4.409], [7.714, 6.371, 5.277], [7.592, 8.286, 2.073], [3.918, 5.549, 3.051], [1.952, 5.967, 8.435], [9.224, 2.333, 0.688], [8.472, 8.271, 10.386], [10.515, 8.835, 1.44], [4.235, 7.57, 7.455], [1.328, 10.147, 3.57], [2.343, 0.909, 9.297], [2.617, 5.127, 5.903], [2.116, 3.393, 7.99], [5.922, 2.11, 3.916], [5.683, 7.474, 9.828], [10.688, 1.316, 5.355], [5.445, 9.779, 2.689], [4.108, 7.583, 1.195], [7.164, 3.419, 8.214]], "Y": [[1.258, 10.378, 5.67], [4.108, 1.544, 5.064], [5.358, 1.488, 1.839], [7.941, 4.417, 0.688], [1.209, 5.53, 10.53], [5.871, 9.236, 0.485]], "Zr": [[2.315, 7.899, 8.275], [2.112, 2.559, 2.282], [8.959, 0.333, 4.972], [3.306, 9.754, 2.766], [5.767, 6.389, 6.464]]}}, "structure_relaxed_by_dft": {"cubic_cell_side_angstrom": 10.861, "positions_angstrom": {"Al": [[9.065, 7.799, 1.225], [9.928, 2.228, 2.292], [7.388, 3.05, 3.974], [3.538, 3.552, 10.754], [7.386, 7.097, 9.406], [8.886, 5.107, 5.395], [10.84, 10.28, 2.507], [3.654, 4.75, 4.553], [8.198, 2.564, 7.099], [3.148, 1.911, 8.039], [5.46, 3.336, 8.205], [4.818, 6.375, 0.1], [7.819, 1.352, 0.174], [3.016, 4.891, 7.6], [7.398, 9.909, 2.804], [10.73, 5.395, 2.705], [7.176, 10.544, 7.839], [2.908, 6.764, 2.34], [9.032, 9.854, 9.557], [0.725, 9.127, 0.076], [3.121, 10.59, 10.31], [9.241, 4.556, 8.56], [5.53, 9.463, 5.174], [5.178, 8.81, 8.362]], "La": [[0.157, 1.966, 9.784], [0.782, 3.333, 5.975], [6.237, 6.325, 3.181], [9.404, 7.825, 6.563]], "O": [[0.39, 1.104, 1.935], [10.372, 4.325, 9.895], [5.795, 9.792, 6.917], [1.79, 3.233, 0.226], [8.324, 0.633, 9.529], [3.938, 10.227, 4.853], [3.518, 5.295, 10.574], [1.367, 5.991, 1.903], [7.131, 10.067, 4.573], [4.783, 4.933, 7.813], [5.434, 7.724, 4.994], [6.249, 5.737, 0.84], [8.692, 1.945, 3.492], [8.663, 9.521, 7.895], [6.321, 9.888, 9.279], [3.931, 3.099, 1.517], [4.321, 2.753, 9.44], [7.13, 7.313, 7.698], [4.727, 2.153, 7.098], [6.652, 2.614, 0.425], [5.342, 4.876, 5.104], [3.269, 1.023, 2.87], [3.608, 9.299, 9.197], [9.525, 6.121, 1.55], [2.333, 1.294, 6.487], [8.163, 5.571, 9.579], [0.139, 3.611, 2.569], [2.101, 9.93, 0.773], [1.177, 7.733, 10.045], [10.667, 10.254, 9.976], [7.618, 4.404, 2.92], [8.162, 3.482, 5.551], [7.784, 0.933, 6.689], [7.251, 0.077, 1.27], [1.042, 8.63, 7.043], [9.608, 5.376, 7.03], [2.708, 8.049, 3.443], [9.171, 10.373, 3.031], [2.717, 3.239, 4.167], [4.473, 0.037, 0.461], [10.014, 9.607, 5.386], [9.77, 2.882, 7.827], [10.301, 5.409, 4.41], [7.699, 6.364, 5.28], [7.59, 8.273, 2.074], [3.904, 5.557, 3.051], [1.943, 5.962, 8.433], [9.22, 2.331, 0.689], [8.479, 8.268, 10.38], [10.514, 8.831, 1.445], [4.234, 7.552, 7.452], [1.324, 10.149, 3.57], [2.347, 0.909, 9.292], [2.634, 5.12, 5.917], [2.124, 3.395, 8.001], [5.926, 2.11, 3.915], [5.669, 7.469, 9.823], [10.678, 1.324, 5.363], [5.447, 9.782, 2.679], [4.102, 7.581, 1.197], [7.202, 3.428, 8.216]], "Y": [[1.257, 10.373, 5.677], [4.107, 1.548, 5.064], [5.357, 1.491, 1.839], [7.954, 4.422, 0.681], [1.182, 5.517, 10.518], [5.853, 9.229, 0.487]], "Zr": [[2.318, 7.892, 8.275], [2.11, 2.562, 2.284], [8.949, 0.341, 4.959], [3.302, 9.754, 2.769], [5.765, 6.388, 6.454]]}}, "run_times": ["melt and quench on the learned potential PET-MAD-S 1.6 (with VASP's single points, to correct its pressure), 6 runs (100 atoms): 6,760 to 9,175 s each on 4 vCPUs (AMD EPYC).", "r²SCAN+rVV10 relaxation in VASP, 6 runs (100 atoms): 379 to 1,746 s each on 16 vCPUs (AMD EPYC).", "r²SCAN response to a field in VASP, 4 runs (100 atoms): 1,462 to 3,194 s each on 16 vCPUs (AMD EPYC, Intel Xeon).", "r²SCAN+rVV10 force constants in VASP, 4 runs (100 atoms): 555 to 935 s each on 16 vCPUs (AMD EPYC, Intel Xeon).", "r²SCAN+rVV10 elastic constants in VASP, 6 runs (100 atoms): 834 to 1,711 s each on 16 vCPUs (AMD EPYC, Intel Xeon).", "HSE06 levels in VASP, 4 runs (100 atoms): 173 to 930 s each on 16 vCPUs (AMD EPYC, Intel Xeon).", "r²SCAN optical spectrum in VASP, 4 runs (100 atoms): 889 to 1,242 s each on 16 vCPUs (AMD EPYC)."]}